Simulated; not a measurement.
{"formula": "PbF2", "space_group": "Fm-3m", "property": "the elastic constants, and the bulk, shear and Young's moduli", "method": {"name": "small strains, starting from the crystal as relaxed in AM05", "program": "VASP 6.6.1", "run_in": "AM05", "as_run": ["VASP strained the relaxed crystal, in AM05."], "in_general": "The cell is strained slightly along each independent direction, its atoms are relaxed, and the elastic constants are read from the stresses, in the ground state's own method and magnetic order. The moduli are Hill's means for a dense polycrystal at 0 K. They say how a perfect crystal gives at first, and nothing of when it yields or breaks. Our DFT code, VASP or ABINIT gives the forces and stresses, and our own scripts fit the constants to them. Outside our DFT code they also relax the atoms, and they correct VASP's stress for its cutoff."}, "notes": ["VASP strained the relaxed crystal, in AM05."], "values": {"bulk_modulus_in_GPa": 71, "shear_modulus_in_GPa": 24, "Young's_modulus_in_GPa": 64}, "structure": {"cell": {"a": 5.932}, "sites": [["Pb", "4a", 0, 0, 0], ["F", "8c", 0.25, 0.25, 0.25]], "relaxed_in": "AM05", "starting_structure": "a measured one from the Crystallography Open Database"}, "notes_on_the_results": {"notes": ["Elastic constants in GPa (atoms relaxed under strains of about 1%): C₁₁ = 108, C₁₂ = 52.6, C₄₄ = 21.4.", "A polycrystal, by Hill's mean: bulk modulus 71.1 GPa, shear modulus 23.7 GPa, Young's modulus 64.0 GPa, Poisson's ratio 0.35."]}, "run_times": {"this_calculation": ["The learned potential PET-OMat, finite-difference Hessian to precondition DFT's relaxation, 2 runs (3 atoms): 9 s each on 4 vCPUs (AMD EPYC).", "VASP, AM05 relaxation in a fixed cell for the elastic constants, 2 runs (3 atoms, 7×7×7 k-mesh): 24 s (2 steps) and 44 s (3 steps) on 16 vCPUs.", "Together these used 19 vCPU-minutes."]}}